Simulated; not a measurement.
{"formula": "TlPaVO5", "space_group": "C2/c", "property": "magnetic ground state among collinear orders", "method": {"name": "r²SCAN", "program": "dft", "known_error": "On insulators without a U in our tests, it told rightly whether a magnet has a net moment or is an antiferromagnet in 124 of 135, missed measured ordered moments by 0.4 μB on average, and gave an order to 9 of 22 that really have none. Its competing phases and elements may have used any of our builds. Put on one zero, their energies agreed within 0.13 meV per atom in nine of ten, but about one magnetic run in fifty ended in another state."}, "notes": ["The moments are spins alone, and a site's is that within a sphere whose radius is about 0.4 of its atom's shortest bond.", "The values with spin–orbit coupling rest on a further run, with no atom moved and the spins started along c. All the others leave it out.", "Few compounds of Pa have been made, so a missing competing phase is likelier than usual."], "caution": "Some of these results are doubtful; see the notes after them.", "structure": {"cell": {"a": 7.661, "b": 10.018, "c": 8.05, "beta": 117.5}, "sites": [["Tl", "4e", 0, 0.3322, 0.25], ["Pa", "4a", 0, 0, 0], ["V", "4e", 0, 0.6891, 0.25], ["O", "4e", 0, 0.0686, 0.25], ["O", "8f", 0.0815, 0.2024, 0.6218], ["O", "8f", 0.196, 0.4214, 0.8868]], "relaxed_in": "r²SCAN", "starting_structure": "a calculated one from the Alexandria database"}, "values": {"magnetic_order": "ferromagnetic", "kind_of_order_is_decided_in_this_method": true, "net_moment_μB_per_formula_unit": 1.0, "magnetisation_T": 0.085, "site_moments_μB": {"Pa": 0.08, "V": 0.67}, "with_spin_orbit": {"sizes_of_spin_moments_μB": {"V": 0.67}, "net_spin_moment_μB_per_formula_unit": 0.99}, "without_it_on_the_same_k_points": {"sizes_of_spin_moments_μB": {"V": 0.67}, "net_spin_moment_μB_per_formula_unit": 1.0}, "list_of_orders": [{"order": "parallel spins", "energy_meV_per_magnetic_atom": 0}, {"order": "spins opposed in half of the V–V pairs at 4.26 Å and half at 5.53 Å", "energy_meV_per_magnetic_atom": 1.6}, {"order": "spins opposed in half of the V–V pairs at 4.26 Å and all at 5.53 Å", "energy_meV_per_magnetic_atom": 2.3}, {"order": "spins opposed in none of the V–V pairs at 4.26 Å and half at 5.53 Å", "energy_meV_per_magnetic_atom": 2.6}, {"order": "spins opposed in all of the V–V pairs at 4.26 Å and all at 5.53 Å", "energy_meV_per_magnetic_atom": 2.8}]}, "ground_state": {"method": "r²SCAN", "program": "dft", "energy_above_hull_meV_per_atom": 90}, "notes_on_the_results": {"notes": ["By their coarse meshes of k-points, the list's energies can be several meV off.", "This is the lowest state found from 12 collinear starts. The list's distances and energies, per V, are from rougher runs with fewer k-points, on the structure relaxed from parallel spins. With the full k-points, and relaxed only where that promised a gain, the best other state lies 1.6 meV per V higher. The list leaves out further states, from +3.5 up.", "Without a U, the gap in r²SCAN of a compound with moments on an open d shell can be several times too narrow."]}}